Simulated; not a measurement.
{"formula": "RbKAgF6", "space_group": "Cm", "property": "refractive index and optical absorption", "method": {"name": "r²SCAN by independent particles, moved to HSE06's gap, without excitons, local fields, phonons or spin–orbit coupling", "program": "dft", "known_error": "We have no test on magnets, and in our tests on 54 other crystals with direct gaps over 1.2 eV, it missed the refractive index measured below the gap by 3% on average."}, "notes": ["The onsets share the error of HSE06's gap. We have no test on such magnets, and in our tests on 44 magnetic insulators of 3d metals HSE06 missed the measured gap by 0.7 eV on average.", "The remaining notes are on the crystal's structure and ground state.", "r²SCAN can choose the wrong magnetic order, or give one to a crystal that really has none."], "caution": "Some of these results are doubtful; see the notes after them.", "values": {"refractive_index_at_long_wavelengths": 1.77, "electronic_permittivity": 3.13, "refractive_index_at_589_nm": 1.89, "refractive_index_at_589_nm_by_polarisation": {"at 7° from c": 1.77, "along b": 1.86, "nearly perpendicular to the bc plane": 2.04}, "birefringence_at_long_wavelengths": 0.146, "birefringence_at_589_nm": 0.279, "abbe_number": null, "onset_of_direct_absorption_at_1_per_μm_eV": 2.47, "onset_above_band_gap_eV": 0.33, "onset_of_direct_absorption_at_10_per_μm_eV": 2.67, "direct_absorption_at_589_nm_per_μm": 0, "efficiency_of_an_ideal_solar_cell_0.5_μm_thick_by_direct_absorption_percent": 8.9}, "structure": {"cell": {"a": 10.416, "b": 5.764, "c": 4.718, "beta": 90.13}, "sites": [["Rb", "2a", 0, 0, 0], ["K", "2a", 0.3441, 0, 0.5614], ["Ag", "2a", 0.6709, 0, 0.2842], ["F", "2a", 0.4946, 0, 0.0638], ["F", "2a", 0.844, 0, 0.5115], ["F", "4b", 0.0966, 0.259, 0.5138], ["F", "4b", 0.2466, 0.2573, 0.0585]], "relaxed_in": "r²SCAN", "starting_structure": "a calculated one from the Alexandria database"}, "ground_state": {"method": "r²SCAN", "program": "dft", "energy_above_hull_meV_per_atom": 4, "magnetic_order": "antiferromagnetic"}, "notes_on_the_results": {"notes": ["Every transition is moved up by 1.47 eV, which makes the least direct gap 2.15 eV, as in HSE06. That is also its band gap, to within 0.02 eV.", "The transition across r²SCAN's least direct gap is forbidden or nearly so: its Kane energy 2|p|²/m is under 0.01 eV. No transition at that point up to 3.0 eV higher has a mean Kane energy of 1 eV.", "Direct absorption that is under 1 per μm, but can still matter in a thick piece, begins at the least direct gap of 2.15 eV.", "Some polarisation reaches 1 per μm at 2.45 eV, but from 2.84 to 3.18 eV none does, and only at 3.40 eV do they all. The first polarisation lies along a and the last at 17° from c, 75° apart. In between, the strongest absorption falls back to 0.00 per μm, at 2.99 eV.", "Up to 9 eV, the mean ε₂, smoothed by 0.1 eV, has peaks of 1.0 at 2.7 eV, 6.4 at 4.0 eV, 1.9 at 4.9 eV and 7.7 at 5.9 eV.", "The mean index rises by 0.1281 from 656 to 486 nm, for an Abbe number of 7.0, which doesn't count, since the crystal absorbs at or near those wavelengths.", "Sunlight (AM1.5G) offers 11.7 mA/cm² above the band gap of 2.14 eV, of which a film 500 nm thick on a mirror, with no reflection at its front, absorbs 5.3. With only the radiative loss of a perfect absorber with that gap, a film's efficiency would be 8.9%. That is as uncertain as the absorption near the edge.", "The shift exceeds the gap that it corrects, so the strength of the absorption near the edge is uncertain. Where that absorption is strong, the index is uncertain too, even at long wavelengths. In a magnet one shift for all transitions is crude, and those within an ion's own shell, which colour many such crystals, are missing.", "A weaker band lies below the main absorption, and the onset at 1 per μm may be either's.", "The remaining notes are on the crystal's structure and ground state.", "Without a U, the gap in r²SCAN of a compound with moments on an open d shell can be several times too narrow."]}, "run_times": {"this_property": ["HSE06 single point with band energies (18 atoms, 30 k-points, bands at 6 k-points, spin-polarised): 56 s on 16 vCPUs (Intel Xeon).", "r²SCAN single point with independent-particle optics (18 atoms, 128 k-points, 138 bands, k·p interpolation between the k-points, spin-polarised): 1.9 min on 16 vCPUs (Intel Xeon).", "r²SCAN single point with independent-particle optics (18 atoms, 128 k-points, 1 k-point for the optics, 24 empty bands, spin-polarised): 35 s on 16 vCPUs (AMD EPYC).", "Together these used 54 vCPU-minutes."]}}